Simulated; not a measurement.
{"formula": "Bi3NbO7", "space_group": "P-1", "property": "Seebeck coefficient against doping and temperature", "of": {"carriers": "electrons"}, "method": {"name": "Boltzmann equation at a constant relaxation time, on r²SCAN's bands with spin–orbit coupling", "program": "The DFT code and BoltzTraP2 26.3.1", "known_error": "In our only tests with gaps over 1 eV in r²SCAN, on three oxides and TiCoSb, whose gaps reach 2.2 eV, it fell short of all 14 measured coefficients, typically by a third."}, "notes": ["BoltzTraP2 interpolated the bands from 354 k-points that symmetry leaves distinct, and misses further points near the edges by about 1 meV.", "Each mass is that of one parabolic band with as many electrons and the same conductivity or Seebeck coefficient.", "The values without an axis are for grains of all orientations side by side. In so low a symmetry the axes are the conductivity's principal ones, which are found anew at each doping and temperature.", "While one sign of carrier conducts, the coefficient depends on how the relaxation time changes with energy, and not on its length. The second set of values has scattering in proportion to the density of states, which in doped crystals missed measurements by more, nearly always falling short, and sometimes had the wrong sign.", "The highest power factor is sought among the dopings of 10¹⁷ to 10²¹ per cm³ that give the coefficient the carriers' own sign, and leave the Fermi level within 0.5 eV of the gap.", "Doping only moves the Fermi level in the static crystal's bands, which is crude at 10²¹ per cm³. Phonon drag and polarons are left out, and whether the crystal can be so doped or so heated isn't calculated.", "The remaining notes are on the crystal's structure and ground state.", "With spin–orbit coupling a gap in r²SCAN is usually too narrow, so it needn't be nearer the real one than the gap without."], "structure": {"cell": {"a": 6.657, "b": 6.966, "c": 7.64, "alpha": 73.15, "beta": 88.9, "gamma": 75.6}, "sites": [["Bi", "2i", 0.2599, 0.4884, 0.3805], ["Bi", "2i", 0.2657, 0.5389, 0.8719], ["Bi", "2i", 0.4841, 0.0148, 0.7569], ["Nb", "1a", 0, 0, 0], ["Nb", "1b", 0, 0, 0.5], ["O", "2i", 0.0924, 0.9295, 0.7684], ["O", "2i", 0.1036, 0.6978, 0.1264], ["O", "2i", 0.0972, 0.697, 0.5278], ["O", "2i", 0.2752, 0.0392, 0.4337], ["O", "2i", 0.2753, 0.0501, 0.0331], ["O", "2i", 0.4736, 0.3819, 0.689], ["O", "2i", 0.4725, 0.3343, 0.1292]], "relaxed_in": "r²SCAN", "starting_structure": "a guess, made by putting other elements into another crystal's structure, and relaxing or resizing it with learned potentials"}, "values": {"net_doping_per_cm3": [1e+18, 1e+19, 1e+20, 1e+21], "seebeck_coefficient_microvolt_per_K": {"300 K": [-670, -472, -278, -97], "600 K": [-729, -531, -332, -132], "900 K": [-754, -555, -356, -154]}, "seebeck_coefficient_with_scattering_by_density_of_states_microvolt_per_K": {"300 K": [-593, -396, -210, -64], "600 K": [-692, -494, -298, -114], "900 K": [-735, -537, -339, -145]}, "seebeck_coefficient_by_axis_microvolt_per_K": {"best conducting": {"300 K": [-669, -471, -275, -91], "600 K": [-725, -526, -328, -130], "900 K": [-752, -554, -355, -155]}, "second": {"300 K": [-680, -482, -288, -107], "600 K": [-735, -537, -338, -132], "900 K": [-752, -554, -355, -148]}, "third": {"300 K": [-659, -461, -266, -95], "600 K": [-729, -531, -333, -137], "900 K": [-759, -561, -362, -163]}}, "conductivity_over_relaxation_time_1e18_per_ohm_m_s": {"300 K": [0.014, 0.14, 1.4, 11], "600 K": [0.0097, 0.097, 0.95, 8.0], "900 K": [0.0073, 0.072, 0.71, 6.1]}, "conductivity_over_relaxation_time_by_axis_1e18_per_ohm_m_s": {"best conducting": {"300 K": [0.02, 0.2, 2.0, 16], "600 K": [0.014, 0.14, 1.3, 11], "900 K": [0.01, 0.1, 0.98, 8.5]}, "second": {"300 K": [0.013, 0.13, 1.3, 11], "600 K": [0.0099, 0.099, 0.97, 8.3], "900 K": [0.0075, 0.075, 0.74, 6.3]}, "third": {"300 K": [0.0085, 0.085, 0.81, 6.0], "600 K": [0.0056, 0.056, 0.55, 4.6], "900 K": [0.0043, 0.043, 0.42, 3.7]}}, "fermi_level_above_the_conduction_band_bottom_eV": {"300 K": [-0.14, -0.08, -0.01, 0.07], "600 K": [-0.34, -0.22, -0.1, 0.04], "900 K": [-0.55, -0.37, -0.19, 0.01]}, "conductivity_mass_in_electron_masses": {"300 K": [2.0, 2.0, 2.1, 2.6], "600 K": [2.9, 2.9, 3.0, 3.5], "900 K": [3.9, 3.9, 3.9, 4.6]}, "seebeck_mass_in_electron_masses": {"300 K": [3.9, 3.9, 4.0, 3.5], "600 K": [3.1, 3.1, 3.1, 2.6], "900 K": [2.5, 2.5, 2.5, 2.1]}, "highest_power_factor_over_relaxation_time_1e10_W_per_m_K2_s": {"300 K": 14, "600 K": 16, "900 K": 16}, "doping_at_that_power_factor_per_cm3": {"300 K": 4e+20, "600 K": 5e+20, "900 K": 6e+20}, "seebeck_coefficient_at_that_power_factor_microvolt_per_K": {"300 K": -170, "600 K": -193, "900 K": -199}, "gap_of_these_bands_eV": 2.51}, "ground_state": {"method": "r²SCAN", "program": "dft", "energy_above_hull_meV_per_atom": 0, "magnetic_order": "none"}, "notes_on_the_results": {"notes": ["The bands have a gap of 2.51 eV, against a gap of 2.77 eV without spin–orbit coupling.", "Within 0.3 eV of their bottom, the conduction bands have minima at a point near k = (0.27, 0.08, −0.44) (2 valleys), at the zone-boundary point k = (0.5, 0, 0) (one valley, 0.03 eV higher), at the zone-boundary point k = (0, 0.5, 0) (one valley, 0.06 eV higher) and at a point near k = (0.33, 0.48, −0.31) (2 valleys, 0.27 eV higher). Here k is in the reciprocal axes of the conventional cell. Valleys with a barrier of under 15 meV between them count as one.", "The remaining notes are on the crystal's structure and ground state.", "Without spin–orbit coupling, a wide gap in r²SCAN of an oxide of Bi is typically within about 10% of the measured edge of absorption."]}, "run_times": {"this_property": ["r²SCAN+SOC single point with band energies, 4 runs (22 atoms, 36 k-points): from 37 s (bands at 32 k-points) to 1.9 min (bands at 150 k-points) on 16 vCPUs, summing to 5.1 min.", "BoltzTraP2, band interpolation and Boltzmann transport (22 atoms, 14 bands, 354 irreducible k-points): 8 s on 4 vCPUs (AMD EPYC).", "BoltzTraP2, band interpolation and search for valleys (22 atoms, 14 bands, 354 irreducible k-points): 4 s on 4 vCPUs (AMD EPYC).", "Together these used 83 vCPU-minutes."]}}